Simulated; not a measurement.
{"formula": "Sr4BiAsN", "space_group": "Cmcm", "property": "Bader charges", "method": {"name": "r²SCAN+rVV10, with Bader's analysis of the density", "program": "our DFT code", "known_error": "In our tests on over 100 crystals, our DFT code's and VASP's mean charges of an element differed by 0.01 e in the median, and by about 0.3 e at most, in perchlorates, where our DFT code's match a calculation with all the electrons."}, "notes": ["Sites are numbered by element in the order of the structure's list, and are given only where an element's atoms differ by 0.05 e or more.", "A Bader charge is not an oxidation state: in a salt it's usually smaller, and in an alloy it also counts how the atoms share the space.", "Our own script averages the atoms' charges, and gives any maximum of the density on a bond between two like atoms of a non-metal or metalloid to those atoms.", "Electrons between the atoms, as in an electride, count as an atom's unless the density has a maximum there.", "The values leave out spin–orbit coupling."], "caution": "The crystal's structure or ground state is in some doubt; see the notes after the results.", "values": {"mean_charges_e": {"Sr": 1.39, "Bi": -1.84, "As": -1.95, "N": -1.75}, "charges_of_unlike_sites_e": {"Sr1": 1.44, "Sr2": 1.41, "Sr3": 1.35}, "mean_basin_volumes_Å3": {"Sr": 20.5, "Bi": 57.1, "As": 50.6, "N": 19.2}}, "structure": {"cell": {"a": 7.06, "b": 16.736, "c": 7.074}, "sites": [["Sr", "4c", 0, 0.0775, 0.25], ["Sr", "4c", 0, 0.4108, 0.25], ["Sr", "8d", 0.25, 0.25, 0], ["Bi", "4c", 0, 0.608, 0.25], ["As", "4c", 0, 0.8833, 0.25], ["N", "4c", 0, 0.2509, 0.25]], "relaxed_in": "r²SCAN+rVV10", "starting_structure": "a calculated one from the Alexandria database"}, "ground_state": {"method": "r²SCAN+rVV10", "program": "our DFT code", "energy_above_hull_meV_per_atom": 106, "magnetic_order": "ferromagnetic", "kind_of_order_is_decided_in_this_method": false}, "notes_on_the_results": {"notes": ["The remaining notes are on the crystal's structure and ground state.", "The magnetic order is undecided, since the lowest states are too close to rank with confidence. DFT often gives a metal weak moments that the real one lacks, so this one's may not be real."]}, "run_times": {"this_property": ["Our DFT code, r²SCAN+rVV10 single point with Bader charges (14 atoms, 200 k-points, spin-polarised): 56 s on 16 vCPUs (Intel Xeon)."]}}